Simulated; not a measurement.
{"formula": "Mo2Co3Si", "space_group": "P6_3/mmc", "property": "relaxed structure and formation energy", "method": {"name": "r²SCAN", "program": "dft", "known_error": "On magnetic metals in our tests, it missed measured formation enthalpies by 0.08 eV per atom and volumes by 2% on average. Its competing phases and elements may have used any of our builds. Put on one zero, their energies agreed within 0.13 meV per atom in nine of ten, but about one magnetic run in fifty ended in another state."}, "notes": ["A learned potential took the relaxation's first steps, and DFT finished it. No distortion of lower symmetry was looked for, except any that an order of spins or orbitals brings, so the crystal may be unstable against one.", "The hull is built from a list of measured and predicted phases of these elements, in the same method. Most of those were relaxed by a learned potential and then loosely by DFT, which in a few left the potential's cell as it was.", "In our tests the cohesive energies of 22 transition metals missed by 0.4 eV per atom on average, and a compound carries its elements' errors in proportion.", "The states at the Fermi level are averaged over about 0.1 eV.", "The formation energy is relative to bcc Mo, ferromagnetic fcc Co (lower in r²SCAN than its usual form) and diamond Si.", "Our list of phases has no other structure of this formula, so none was compared.", "The relaxed crystal is itself among the listed phases, one from the Materials Project.", "r²SCAN puts the magnetic metals Cr, Fe and Co too low in energy beside many of their compounds, so one that has been made can seem unstable, most of all where that element is among its competing phases. In our tests, the formation energies of CoSb, Co₂P, Zr₂Co, HfCo₂, FeGe, FeSi and Cr₃Si lay about 0.1 to 0.2 eV per atom above measured ones, but those of Pt's alloys with Cr or Fe (CrPt₃, FePt, FePt₃ and Fe₃Pt) lay about as far below."], "caution": "Some of these results are doubtful; see the notes after them.", "structure": {"cell": {"a": 4.729, "c": 7.378}, "sites": [["Mo", "4f", "1/3", "2/3", 0.0656], ["Co", "6h", 0.829, 0.658, 0.25], ["Si", "2a", 0, 0, 0]], "relaxed_in": "r²SCAN", "before_relaxation": {"source": "a calculated one from the Materials Project", "space_group": "P6_3/mmc", "cell": {"a": 4.723, "c": 7.351}, "sites": [["Mo", "4f", "1/3", "2/3", 0.0677], ["Co", "6h", 0.8286, 0.6572, 0.25], ["Si", "2a", 0, 0, 0]]}}, "values": {"formation_energy_eV_per_atom": -0.182, "energy_above_hull_meV_per_atom": 34, "cohesive_energy_eV_per_atom": 5.2, "band_gap_eV": 0.0, "states_at_fermi_level_per_eV_per_atom": 1.0, "unenhanced_sommerfeld_coefficient_mJ_per_K2_per_mol_of_atoms": 2.36, "density_g_per_cm3": 9.22, "volume_Å3_per_atom": 11.91, "magnetic_order": "ferrimagnetic", "kind_of_order_is_decided_in_this_method": false, "net_moment_μB_per_formula_unit": 0.69, "dimensions_of_bonding": 3, "is_polar": false, "nearest_neighbours_Å": {"Co–Co": 2.3, "Co–Si": 2.32, "Mo–Co": 2.68}, "neighbours": {"Mo": "9 Co (3 at 2.68 and 6 at 2.73 Å), 4 Mo (1 at 2.72 and 3 at 2.90 Å) and 3 Si at 2.77 Å", "Co": "4 Co (2 at 2.30 and 2 at 2.43 Å), 2 Si at 2.32 Å and 6 Mo (2 at 2.68 and 4 at 2.73 Å) [icosahedron]", "Si": "6 Co at 2.32 Å and 6 Mo at 2.77 Å [icosahedron]"}, "shortest_distances_of_other_pairs_Å": {"Si–Si": 3.69}, "lowest_mixture_of_other_formulas": [{"formula": "Co", "share_of_atoms": 0.417}, {"formula": "Mo3Si", "space_group": "Pm-3n", "share_of_atoms": 0.333, "formation_energy_eV_per_atom": -0.329, "structure_is_from": "the Materials Project"}, {"formula": "MoCoSi", "space_group": "Cmcm", "share_of_atoms": 0.25, "formation_energy_eV_per_atom": -0.425, "structure_is_from": "our own calculations"}], "energy_above_that_mixture_meV_per_atom": 34}, "notes_on_the_results": {"notes": ["The magnetic order is undecided, since the lowest states are too close to rank with confidence. DFT often gives a metal weak moments that the real one lacks, so this one's may not be real.", "In its magnetic order, a distortion strains the crystal by up to 0.5%, which is averaged out in the structure that is given."]}, "run_times": {"relaxation_and_ground_state": ["r²SCAN single point, 7 runs (12 atoms): from 12 s (486 k-points, light settings) to 63 s (486 k-points, spin-polarised, light settings) on 4 vCPUs (AMD EPYC), summing to 2.8 min.", "r²SCAN single point, 13 runs (spin-polarised): from 17 s to 2.7 min (both of those: 12 atoms, 847 k-points) on 16 vCPUs, summing to 12 min.", "r²SCAN relaxation, 5 runs (12 atoms): from 11 s (847 k-points, 4 steps) to 4.9 min (847 k-points, spin-polarised, 13 steps) on 16 vCPUs (AMD EPYC), summing to 6.7 min.", "r²SCAN single point (12 atoms, 486 k-points, spin-polarised, light settings): 7.2 min on 16 vCPUs (AMD EPYC).", "r²SCAN single point with band energies (12 atoms, 847 k-points, bands at 428 k-points, spin-polarised): 56 s on 16 vCPUs (AMD EPYC).", "Together these used 7.5 vCPU-hours."]}}